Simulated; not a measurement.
{"formula": "Ca2TeSe", "space_group": "R-3m", "property": "relaxed structure and formation energy", "method": {"name": "r²SCAN+rVV10", "program": "dft", "known_error": "On compounds with a large volume per atom in our tests, it missed measured formation enthalpies by 0.06 eV per atom and volumes by 1.7% on average. Its competing phases and elements may have used any of our builds. Put on one zero, their energies agreed within 0.13 meV per atom in nine of ten, but about one magnetic run in fifty ended in another state."}, "notes": ["A learned potential took the relaxation's first steps, and DFT finished it. No distortion of lower symmetry was looked for, except any that an order of spins or orbitals brings, so the crystal may be unstable against one.", "The values with spin–orbit coupling rest on a further run, with no atom moved. All the others leave it out.", "The hull is built from a list of measured and predicted phases of these elements, in the same method. Most of those were relaxed by a learned potential and then loosely by DFT, which in a few left the potential's cell as it was.", "The formation energy is relative to fcc Ca, trigonal Te and trigonal Se.", "Our list of phases has no other structure of this formula, so none was compared.", "The gap in r²SCAN+rVV10 is typically 20 to 30% too narrow, by our tests.", "With spin–orbit coupling a gap in r²SCAN+rVV10 is usually too narrow, so it needn't be nearer the real one than the gap without."], "structure": {"cell": {"a": 4.328, "c": 21.281}, "sites": [["Ca", "6c", 0, 0, 0.2445], ["Te", "3a", 0, 0, 0], ["Se", "3b", 0, 0, 0.5]], "relaxed_in": "r²SCAN+rVV10", "before_relaxation": {"source": "a calculated one from the Alexandria database", "space_group": "R-3m", "cell": {"a": 4.362, "c": 21.481}, "sites": [["Ca", "6c", 0, 0, 0.2446], ["Te", "3a", 0, 0, 0], ["Se", "3b", 0, 0, 0.5]]}}, "values": {"formation_energy_eV_per_atom": -2.111, "energy_above_hull_meV_per_atom": 21, "cohesive_energy_eV_per_atom": 4.52, "band_gap_eV": 1.88, "gap_is_direct": false, "least_direct_gap_eV": 2.8, "density_g_per_cm3": 4.14, "volume_Å3_per_atom": 28.77, "magnetic_order": "none", "formation_energy_with_spin_orbit_eV_per_atom": -2.106, "band_gap_with_spin_orbit_eV": 1.63, "least_direct_gap_with_spin_orbit_eV": 2.7, "dimensions_of_bonding": 3, "is_polar": false, "nearest_neighbours_Å": {"Ca–Se": 3.0, "Ca–Te": 3.13}, "neighbours": {"Ca": "3 Se at 3.00 Å and 3 Te at 3.13 Å [CaSe₃Te₃ octahedron]", "Te": "6 Ca at 3.13 Å", "Se": "6 Ca at 3.00 Å"}, "lowest_mixture_of_other_formulas": [{"formula": "CaSe", "space_group": "Fm-3m", "share_of_atoms": 0.5, "formation_energy_eV_per_atom": -2.337, "structure_is_from": "the Materials Project"}, {"formula": "CaTe", "space_group": "Fm-3m", "share_of_atoms": 0.5, "formation_energy_eV_per_atom": -1.927, "structure_is_from": "the Materials Project"}], "energy_above_that_mixture_meV_per_atom": 21}, "notes_on_the_results": {"notes": ["Through its 3 Te and 3 Se, Ca shares edges with 12 Ca, and corners with 6 Ca (Ca–Se/Te–Ca 180°).", "The relaxed crystal is itself among the listed phases, one from Alexandria.", "No moments survive from a start with parallel spins.", "The band gap is indirect, from Γ to the zone-boundary point k = (0, 0.5, 1). The least direct gap lies at the zone-boundary point k = (0, 0.5, 1). Here k is in the reciprocal axes of the conventional cell."]}, "run_times": {"relaxation_and_ground_state": ["The learned potential PET-MAD, first guess at the structure, which DFT may not use (4 atoms): 11 s on 4 vCPUs (AMD EPYC).", "r²SCAN+rVV10 single point, 3 runs (4 atoms): from 5 s (64 k-points) to 8 s (108 k-points, spin-polarised) on 4 vCPUs (AMD EPYC), summing to 20 s.", "r²SCAN+rVV10 relaxation (4 atoms, 108 k-points, 4 steps): 10 s on 4 vCPUs (AMD EPYC).", "r²SCAN+rVV10 single point with band energies, 2 runs (4 atoms, 108 k-points): 8 s (bands at 68 k-points) and 8 s (bands at 8 k-points) on 4 vCPUs (AMD EPYC).", "r²SCAN+rVV10+SOC single point with band energies (4 atoms, 64 k-points, bands at 10 k-points): 8 s on 4 vCPUs (AMD EPYC).", "r²SCAN+rVV10+SOC single point with band energies (4 atoms, 64 k-points, with a search for the band edges over many further k-points): 7 s on 16 vCPUs (AMD EPYC).", "Together these used 6.2 vCPU-minutes."]}}